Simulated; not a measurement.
{"film": "amorphous In–Ga–Zn oxide (In:Ga:Zn = 1:3:2)", "defect": "an oxygen vacancy", "method": "Plane-wave PAW DFT in VASP 6.6.1, with the potentials In_d, Ga_d_GW, Zn, O and H, at 450 eV, in a periodic amorphous cell of about 72 metal atoms, made self-consistent at the one k-point (¼, ¼, ¼). Each run begins with a rough one in PBEsol, which in a charged cell gives a BRMIX warning, as it starts from neutral atoms. Every run is a single point at a structure that r²SCAN relaxed in our DFT code, in a cell that a learned potential had quenched. A defect's structure is a minimum from a search about one site. It needn't be the lowest there, nor its charge the stable one. The cell has one defect for about 100 O, and a uniform background cancels any charge. Its O are matched to the perfect film's by the least movement, which also names any vacant site, and a distance from the defect is from the nearest of that site and its H. r²SCAN and LAK are meta-GGAs, and HSE06 is a screened hybrid. A hyperfine coupling, as ESR or ENDOR sees it, is between the cell's one unpaired electron and a nucleus, with the atoms at rest, scalar relativity and no spin–orbit coupling. It has an isotropic (Fermi contact) part and a dipolar one, and its principal values include both. The core's polarisation is included for O, and left out for the metals. The nuclear g-factors are 5.586 for ¹H, −0.758 for ¹⁷O, 1.231 for ¹¹⁵In, 1.344 for ⁶⁹Ga and 0.350 for ⁶⁷Zn, from PySCF's table. An atom's spin is that within its own sphere, so the atoms' spins add up to less than one, and H's small sphere holds only about 37% of a neutral H atom's. The spread is the share of the atoms over which the spin lies, by the participation ratio of their spins' sizes. The pattern's standard deviation is that in field of all the ESR lines together, resolved splittings included, from the couplings of all the cell's In, Ga and H, taken as those isotopes, over all directions, at a g of 2 and in a much greater field. It isn't one line's width, and where one nucleus gives most of it, ESR may see separate lines. In, Ga and Zn count as bonded to O within 2.65, 2.35 and 2.5 Å, and to H within 2.45, 2.2 and 2.25, and H to O within 1.3.", "film's_making": "The film is modelled by 8 cubic, periodic and stoichiometric cells of 168 atoms, with no surface and no hydrogen of their own. A learned potential cooled each from a melt, at 10 K/ps from 1,900 to 700 K, at no pressure. r²SCAN relaxed the cells to zero pressure, though a cube keeps a shear stress of about 1 GPa, and aged them: it put a vacancy (neutral, and +2) or a proton at each O, or a hydride beside each metal atom, relaxed, undid that and relaxed again, and kept any form that was over 0.04 eV lower with no O–O or metal–metal bond. A wider search can still find lower ones. A sputtered or ALD film isn't made so, and its structure may differ.", "known_errors": "Such a form is almost never the stable one, and many sites have none. Of about 2,100, 99% lay over the mean of the two neighbouring charges in HSE06, and a neutral H atom by 1.7 to 3.2 eV. In eight small radicals in r²SCAN, each element's largest principal values were on average within 3% of those of PySCF with all electrons. In another, whose spin lies in a p orbital of O, r²SCAN's isotropic part there was 50% too large, and HSE06's 4%. At a Zn with spin in its d shell, the core's term that is left out can exceed the isotropic coupling. In six defects' cells in r²SCAN, four k-points moved the largest isotropic coupling by at most 3%, though in three the gap closed, so a larger cell, which wasn't tried, might not hold the electron so. LAK's and HSE06's values are at r²SCAN's structure, and would differ at their own. No second code has repeated a film.", "lab_check": "Against the largest principal values at ten nuclei, of interstitial Zn in ZnSe, H in CaF₂, muonium in MgO and the radicals ZnH, GaO and InO, HSE06's median miss was 5%, with eight within 30%, which passes our bars of 15% and three quarters. r²SCAN's was 5%, and LAK's 6%. But the only Ga and In among them, in GaO and InO, were 46 and 68% too small in HSE06, 30 and 44% in r²SCAN, and 10 and 12% in LAK. We found no measured coupling of a vacancy, or in a film.", "series": "Hyperfine couplings: oxygen vacancies in amorphous In–Ga–Zn oxide (In:Ga:Zn = 1:3:2)", "cell": {"name": "cell 6, site 100", "atoms_with_no_defect": "In12 Ga36 Zn24 O96", "side_Å": 12.77, "film's_density_g/cm³": 5.48}, "charge": "+1", "metals_about_the_vacant_site_in_the_perfect_film": "InZn2", "atoms_within_4_Å_of_the_defect_or_described_below,_by_their_numbers_in_this_cell,_xyz_in_Å": "the vacant site: 0.00 0.00 0.00; In 11: 0.15 1.38 -1.37; Zn 52: -1.57 0.65 1.03; Zn 65: 2.24 -1.02 0.39; O 96: 1.01 1.32 1.96; O 145: -2.09 -1.00 1.83; O 86: -1.08 0.34 -2.75; O 78: 1.59 -1.42 2.13; O 112: -2.87 0.82 -0.53; O 134: 2.02 -2.15 -1.15; O 102: -1.79 -2.42 -1.12; O 101: 1.80 2.59 -0.68; O 80: 2.02 0.49 -2.50; In 3: -2.63 -0.78 -1.96; O 98: -1.16 3.08 -0.81; In 7: -1.63 -2.87 0.86; O 117: 3.46 0.40 0.07; Ga 36: 2.06 2.58 1.14; O 74: -1.68 2.44 1.92; Ga 46: 1.46 0.02 3.23; Ga 37: 2.27 -1.35 -2.80; In 9: -0.17 2.57 3.40; In 10: -0.11 4.48 -2.36", "electrons": "one more than O²⁻, OH⁻, H⁻ and H₂ need", "spin's_spread": {"r²SCAN": 0.048, "LAK": 0.046, "HSE06": 0.038}, "atom_with_the_most_spin_in_its_sphere": {"r²SCAN": "In 11", "LAK": "In 11", "HSE06": "In 11"}, "nuclei,_which_are_any_H_and_the_atoms_with_the_most_spin_or_contact_density": [{"nucleus": "¹¹⁵In of atom 11", "neighbours": "O at 2.12, 2.16, 2.22, 2.24 and 2.35 Å; nearest metal Zn at 3.05 Å", "from_the_defect_Å": 1.95, "in_the_perfect_film": "O at 2.05, 2.14, 2.18, 2.20, 2.21 and 2.32 Å; nearest metal Zn at 3.17 Å", "moved_from_there_Å": 0.1, "spin_in_s,_p_and_d": {"r²SCAN": "0.103 0.073 0.010", "LAK": "0.109 0.079 0.007", "HSE06": "0.122 0.075 0.011"}, "isotropic_coupling_MHz": {"r²SCAN": 3169, "LAK": 3139, "HSE06": 3431}, "principal_values_MHz": {"r²SCAN": [3088, 3092, 3328], "LAK": [3053, 3055, 3309], "HSE06": [3344, 3346, 3604]}}, {"nucleus": "⁶⁷Zn of atom 52", "neighbours": "O at 1.91, 2.00 and 2.04 Å; nearest metal In at 3.05 Å", "from_the_defect_Å": 1.99, "in_the_perfect_film": "O at 1.92, 1.93, 2.05 and 2.11 Å; nearest metal Ga at 3.11 Å", "moved_from_there_Å": 0.16, "spin_in_s,_p_and_d": {"r²SCAN": "0.031 0.029 0.007", "LAK": "0.030 0.030 0.008", "HSE06": "0.031 0.029 0.007"}, "isotropic_coupling_MHz": {"r²SCAN": 141, "LAK": 132, "HSE06": 136}, "principal_values_MHz": {"r²SCAN": [135, 136, 153], "LAK": [125, 126, 145], "HSE06": [130, 131, 148]}}, {"nucleus": "¹⁷O of atom 86", "neighbours_(and_how_many_O_each_metal_has)": "Zn at 1.94 Å (4 O), In at 2.07 Å (5 O), Zn at 2.07 Å (5 O), In at 2.12 Å (5 O)", "from_the_defect_Å": 2.98, "in_the_perfect_film": "Zn at 1.95 Å (4 O), Zn at 2.03 Å (5 O), In at 2.06 Å (5 O), In at 2.14 Å (6 O)", "moved_from_there_Å": 0.07, "spin_in_s,_p_and_d": {"r²SCAN": "0.006 0.052 0.000", "LAK": "0.006 0.054 0.000", "HSE06": "0.007 0.052 0.000"}, "isotropic_coupling_MHz": {"r²SCAN": -53.7, "LAK": -54.4, "HSE06": -56.6}, "principal_values_MHz": {"r²SCAN": [-43.4, -43.6, -74.3], "LAK": [-44.3, -44.7, -74.3], "HSE06": [-46.1, -46.2, -77.5]}}, {"nucleus": "¹⁷O of atom 101", "neighbours_(and_how_many_O_each_metal_has)": "Ga at 1.84 Å (4 O), Ga at 2.05 Å (6 O), In at 2.16 Å (5 O)", "from_the_defect_Å": 3.23, "in_the_perfect_film": "Ga at 1.84 Å (4 O), Ga at 2.08 Å (5 O), In at 2.18 Å (6 O)", "moved_from_there_Å": 0.06, "spin_in_s,_p_and_d": {"r²SCAN": "0.004 0.046 0.000", "LAK": "0.004 0.047 0.000", "HSE06": "0.004 0.047 0.000"}, "isotropic_coupling_MHz": {"r²SCAN": -33.0, "LAK": -33.4, "HSE06": -33.4}, "principal_values_MHz": {"r²SCAN": [-23.7, -23.8, -51.6], "LAK": [-24.6, -24.7, -51.0], "HSE06": [-23.8, -24.0, -52.5]}}, {"nucleus": "¹¹⁵In of atom 9", "neighbours": "O at 2.05, 2.10, 2.11, 2.24 and 2.27 Å; nearest metal Ga at 3.03 Å", "from_the_defect_Å": 4.26, "in_the_perfect_film": "O at 2.06, 2.11, 2.12, 2.15 and 2.29 Å; nearest metal Ga at 3.03 Å", "moved_from_there_Å": 0.13, "spin_in_s,_p_and_d": {"r²SCAN": "0.002 0.000 0.000", "LAK": "0.002 0.000 0.000", "HSE06": "0.002 0.000 0.000"}, "isotropic_coupling_MHz": {"r²SCAN": 56.4, "LAK": 43.1, "HSE06": 43.0}, "principal_values_MHz": {"r²SCAN": [55.8, 56.3, 57.1], "LAK": [42.5, 42.9, 43.8], "HSE06": [42.5, 42.9, 43.6]}}, {"nucleus": "¹¹⁵In of atom 10", "neighbours": "O at 2.04, 2.07, 2.11, 2.15 and 2.34 Å; nearest metal Ga at 3.25 Å", "from_the_defect_Å": 5.06, "in_the_perfect_film": "O at 2.05, 2.07, 2.10, 2.15 and 2.34 Å; nearest metal In at 3.22 Å", "moved_from_there_Å": 0.03, "spin_in_s,_p_and_d": {"r²SCAN": "0.002 0.000 0.000", "LAK": "0.001 0.000 0.000", "HSE06": "0.001 0.000 0.000"}, "isotropic_coupling_MHz": {"r²SCAN": 50.3, "LAK": 38.1, "HSE06": 37.7}, "principal_values_MHz": {"r²SCAN": [49.7, 50.1, 51.2], "LAK": [37.5, 37.9, 38.9], "HSE06": [37.1, 37.4, 38.6]}}], "ESR_pattern's_standard_deviation_mT": {"whole": {"r²SCAN": 325.6, "LAK": 322.4, "HSE06": 352.4}, "without_the_nucleus_that_adds_most": {"r²SCAN": 9.9, "LAK": 7.5, "HSE06": 7.5}}, "run_times": ["r²SCAN single point with spin, and hyperfine couplings, in VASP (167 atoms): 2,352 s on 16 vCPUs (AMD EPYC).", "LAK single point with spin, and hyperfine couplings, in VASP (167 atoms): 2,660 s on 16 vCPUs (AMD EPYC).", "HSE06 single point with spin, and hyperfine couplings, in VASP (167 atoms): 4,741 s on 32 vCPUs (Intel Xeon)."]}